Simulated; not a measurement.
{"formula": "KSrUBr6", "space_group": "P-31c", "property": "magnetic ordering temperature, exchange couplings and magnons", "method": {"name": "r²SCAN+U (U = 1 eV on uranium) fit to collinear orders' energies, with a classical Monte Carlo", "program": "The DFT code and UppASD 6.0.2", "known_error": "Our tests had too few crystals with such spins to give its error."}, "notes": ["These values belong to the calculated collinear order, which may well not be the real one, and another order would have others.", "The couplings are from the energies of collinear orders, with the relaxed crystal held. 9 runs were made, in cells of up to 36 atoms. The k-meshes have 9 to 18 points.", "The remaining notes are on the crystal's structure and ground state.", "The ground state's moments on uranium are the spins alone, without the orbital moments that spin–orbit coupling brings. The real moments on uranium, and their order, may be quite different, or they may vanish.", "In our tests on UO₂, CeO₂ and CeF₃, the gap in r²SCAN+U was about 1 to 3 eV too narrow (against the measured gaps in Chen and Kaltsoyannis, J. Phys. Chem. C 126, 11426, 2022; Lukens et al., Chemical Science, 2023; and Itoh et al., Journal of Luminescence, 2009).", "With spin–orbit coupling a gap in r²SCAN+U is usually too narrow, so it needn't be nearer the real one than the gap without.", "r²SCAN+U can choose the wrong magnetic order, or give one to a crystal that really has none."], "caution": "Some of these results are doubtful; see the notes after them.", "structure": {"cell": {"a": 7.773, "c": 13.799}, "sites": [["K", "2b", 0, 0, 0], ["Sr", "2c", "1/3", "2/3", 0.25], ["U", "2d", "2/3", "1/3", 0.25], ["Br", "12i", 0.012, 0.3667, 0.6299]], "relaxed_in": "r²SCAN+U (U = 1 eV on uranium)", "starting_structure": "a calculated one from the Alexandria database"}, "values": {"curie_temperature_K": null}, "ground_state": {"method": "r²SCAN+U", "program": "dft", "energy_above_hull_meV_per_atom": 30, "magnetic_order": "ferromagnetic", "kind_of_order_is_decided_in_this_method": false}, "notes_on_the_results": {"notes": ["Because of the f moments of U, none of the figures below is given as a value.", "They are fitted to E = −Σ J e·e over pairs of unit vectors, so a positive J favours parallel spins. There are 2 couplings, out to 8.2 Å, which take in those of longer bonds. The fit misses the energies by 0.00 meV per spin, where those energies span 0.04 meV per spin. The spins are U 3.0 μB, by the orders' net moments. Spin–orbit coupling is left out, and the functional describes the f moments of U badly, so what follows may be far from the truth.", "No coupling reaches 0.01 meV, so its spins are as good as free, and there are no values.", "The remaining notes are on the crystal's structure and ground state.", "The magnetic order is undecided, since the lowest states are too close to rank with confidence. The spins lie 7.8 Å or more apart and hardly couple, so they would be paramagnetic at all but the lowest temperatures."]}, "run_times": {"this_property": ["r²SCAN+U single point, 2 runs (18 atoms, 18 k-points, spin-polarised): 85 s to 1.8 min each on 4 vCPUs (Intel Xeon).", "r²SCAN+U single point, 7 runs (36 atoms, spin-polarised): from 19 s (9 k-points) to 67 s (12 k-points) on 16 vCPUs, summing to 5.5 min.", "Together these used 1.7 vCPU-hours."]}}